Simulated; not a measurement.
{"formula": "NiGeS3", "space_group": "Amm2", "property": "band gap", "method": {"name": "HSE06, without phonons or spin–orbit coupling, but for the values that name the coupling", "program": "dft", "known_error": "In our tests on eight compounds of Cr, Fe, Co or Ni without moments, HSE06's gap was always wider than the measured one, by 0.5 to 2.3 eV, about as much as it lay above plain r²SCAN's."}, "notes": ["HSE06's band edges were sought on its k-mesh, at points where the ground state's bands lie at or near their edges, and where its own levels pointed to a narrower gap. So a place that symmetry doesn't fix is usually taken from those bands, and is only rough.", "Coordinates of k are in the reciprocal axes of the conventional cell."], "caution": "The crystal's structure or ground state is in some doubt; see the notes after the results.", "structure": {"cell": {"a": 3.332, "b": 6.245, "c": 11.984}, "sites": [["Ni", "2a", 0, 0, 0], ["Ge", "2b", 0.5, 0, 0.401], ["S", "2a", 0, 0, 0.2805], ["S", "4e", 0.5, 0.2244, 0.0234]], "relaxed_in": "r²SCAN+rVV10", "starting_structure": "a calculated one from the Alexandria database"}, "values": {"band_gap_eV": 2.02, "gap_type": "indirect", "valence_top_at": "Γ", "conduction_bottom_at": "near k = (0.27, 0.5, 0.46)", "least_direct_gap_eV": 2.33, "least_direct_gap_at": "Γ", "band_gap_with_spin_orbit_eV": 2.01}, "ground_state": {"method": "r²SCAN+rVV10", "program": "dft", "energy_above_hull_meV_per_atom": 124, "band_gap_eV": 0.63, "magnetic_order": "none"}, "notes_on_the_results": {"notes": ["The gap with spin–orbit coupling is HSE06's, less the 0.01 eV that the coupling takes from the gap in r²SCAN on this structure.", "The remaining notes are on the crystal's structure and ground state.", "Another structure of this formula, one built by analogy with a form of PdGeS₃, in space group C2/m, lies 92 meV per atom below the crystal."]}, "run_times": {"this_property": ["HSE06 single point with band energies (5 atoms, 150 k-points, bands at 8 k-points): 17 s on 16 vCPUs (AMD EPYC).", "r²SCAN single point, 2 runs (5 atoms): 4 s (72 k-points) and 8 s (288 k-points) on 4 vCPUs (Intel Xeon).", "r²SCAN single point with band energies, 2 runs (5 atoms, 192 k-points): 10 s (bands at 38 k-points) and 15 s (bands at 198 k-points) on 4 vCPUs (AMD EPYC).", "r²SCAN+SOC single point with band energies (5 atoms, 120 k-points, with a search for the band edges over many further k-points): 12 s on 16 vCPUs (AMD EPYC).", "Together these used 10 vCPU-minutes.", "Of these, the runs added for a study of the band edges with spin–orbit coupling (methods run: r²SCAN, r²SCAN+SOC) used 5.7 vCPU-minutes.", "A calculation may also rest on runs that weren't added for it."]}}